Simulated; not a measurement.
{"formula": "Ba2Cu2US5", "space_group": "C2/m", "property": "infrared spectrum", "method": {"name": "r²SCAN, from the harmonic vibrations at Γ and the Born charges, with those charges from Berry phases, and with the electronic permittivity in HSE06", "program": "dft", "known_error": "In our tests of r²SCAN on 200 measured infrared and Raman lines of 41 crystals, half of the frequencies were within 1.6% and nine in ten within 7%, soft ones worst, but no intensity was compared with a measurement; none of those tests was on a magnet."}, "notes": ["In our tests HSE06's electronic permittivity was 5% below the measured one in MnO, and 7 to 25% below PBEsol+U's in four oxides.", "By symmetry, the optical modes are 8Ag + 4Bg, seen in Raman spectra alone; and 5Au + 10Bu, seen in infrared spectra alone.", "Only a few kinds of bond are examined in naming a mode's motion, so it may also stretch others.", "The lines are at their harmonic, transverse frequencies. Stability away from Γ wasn't calculated. Intensities are areas, averaged over directions and for a mole of the formula as it's written. A relative one has the largest as 100, and is null where symmetry forbids the line. Brackets give the direction of the field that is absorbed. Only the main shares of the kinetic energy are given.", "The values leave out spin–orbit coupling.", "The remaining notes are on the crystal's structure and ground state.", "A partly filled 5f shell has several states in r²SCAN, and a calculation can end in one that is up to 0.1 eV per atom above the lowest, with another gap and another ranking of the magnetic orders.", "The ground state's moments on uranium are the spins alone, without the orbital moments that spin–orbit coupling brings. The real moments on uranium, and their order, may be quite different, or they may vanish.", "r²SCAN puts the filled 5f levels of uranium too high and the empty ones too low, so the real gap may be much wider than r²SCAN's.", "r²SCAN can choose the wrong magnetic order, or give one to a crystal that really has none."], "caution": "The crystal's structure or ground state is in some doubt; see the notes after the results.", "structure": {"cell": {"a": 13.632, "b": 4.087, "c": 9.367, "beta": 115.99}, "sites": [["Ba", "4i", 0.1765, 0, 0.6991], ["Cu", "4i", 0.4474, 0, 0.7022], ["U", "2a", 0, 0, 0], ["S", "2d", 0, 0.5, 0.5], ["S", "4i", 0.1433, 0, 0.3071], ["S", "4i", 0.3888, 0, 0.0653]], "relaxed_in": "r²SCAN", "starting_structure": "a calculated one from the Materials Project"}, "values": {"infrared_active_lines": 15, "strongest_line_cm-1": 187, "its_intensity_km_per_mol": 1130, "total_intensity_km_per_mol": 3008, "highest_polar_longitudinal_frequency_cm-1": 342, "lines": [{"frequency_cm-1": 65, "symmetry": "Au (∥ b)", "relative_intensity": 0, "raman_active": false, "kinetic_energy": "Ba 52%, U 28%"}, {"frequency_cm-1": 66, "symmetry": "Bu (⊥ b)", "relative_intensity": 7, "raman_active": false, "kinetic_energy": "Ba 56%, U 19%"}, {"frequency_cm-1": 66, "symmetry": "Ag", "relative_intensity": null, "raman_active": true, "kinetic_energy": "Ba 79%, Cu 16%"}, {"frequency_cm-1": 73, "symmetry": "Bg", "relative_intensity": null, "raman_active": true, "kinetic_energy": "Ba 57%, Cu 36%"}, {"frequency_cm-1": 85, "symmetry": "Bu (⊥ b)", "relative_intensity": 4, "raman_active": false, "kinetic_energy": "U 48%, Ba 27%"}, {"frequency_cm-1": 88, "symmetry": "Au (∥ b)", "relative_intensity": 0, "raman_active": false, "kinetic_energy": "Cu 65%, U 27%"}, {"frequency_cm-1": 89, "symmetry": "Bg", "relative_intensity": null, "raman_active": true, "kinetic_energy": "Cu 54%, Ba 42%"}, {"frequency_cm-1": 94, "symmetry": "Ag", "relative_intensity": null, "raman_active": true, "kinetic_energy": "Ba 51%, Cu 40%"}, {"frequency_cm-1": 98, "symmetry": "Bu (⊥ b)", "relative_intensity": 10, "raman_active": false, "kinetic_energy": "Cu 54%, Ba 36%"}, {"frequency_cm-1": 108, "symmetry": "Ag", "relative_intensity": null, "raman_active": true, "kinetic_energy": "Ba 63%, Cu 32%"}, {"frequency_cm-1": 123, "symmetry": "Bu (⊥ b)", "relative_intensity": 0, "raman_active": false, "kinetic_energy": "Cu 55%, U 33%"}, {"frequency_cm-1": 155, "symmetry": "Ag", "relative_intensity": null, "raman_active": true, "kinetic_energy": "Cu 91%"}, {"frequency_cm-1": 183, "symmetry": "Au (∥ b)", "relative_intensity": 0, "raman_active": false, "kinetic_energy": "S 89%"}, {"frequency_cm-1": 187, "symmetry": "Au (∥ b)", "relative_intensity": 100, "raman_active": false, "kinetic_energy": "S 82%"}, {"frequency_cm-1": 187, "symmetry": "Bu (⊥ b)", "relative_intensity": 19, "raman_active": false, "kinetic_energy": "S 82%"}, {"frequency_cm-1": 193, "symmetry": "Bg", "relative_intensity": null, "raman_active": true, "kinetic_energy": "S 100%"}, {"frequency_cm-1": 198, "symmetry": "Ag", "relative_intensity": null, "raman_active": true, "kinetic_energy": "S 86%", "motion": "stretches Cu–S"}, {"frequency_cm-1": 215, "symmetry": "Bu (⊥ b)", "relative_intensity": 51, "raman_active": false, "kinetic_energy": "S 77%, U 16%"}, {"frequency_cm-1": 227, "symmetry": "Bg", "relative_intensity": null, "raman_active": true, "kinetic_energy": "S 90%", "motion": "stretches Cu–S"}, {"frequency_cm-1": 231, "symmetry": "Ag", "relative_intensity": null, "raman_active": true, "kinetic_energy": "S 98%"}, {"frequency_cm-1": 233, "symmetry": "Au (∥ b)", "relative_intensity": 3, "raman_active": false, "kinetic_energy": "S 90%", "motion": "stretches Cu–S"}, {"frequency_cm-1": 238, "symmetry": "Bu (⊥ b)", "relative_intensity": 39, "raman_active": false, "kinetic_energy": "S 80%"}, {"frequency_cm-1": 247, "symmetry": "Bu (⊥ b)", "relative_intensity": 3, "raman_active": false, "kinetic_energy": "S 91%"}, {"frequency_cm-1": 257, "symmetry": "Ag", "relative_intensity": null, "raman_active": true, "kinetic_energy": "S 93%", "motion": "stretches Cu–S"}, {"frequency_cm-1": 265, "symmetry": "Bu (⊥ b)", "relative_intensity": 25, "raman_active": false, "kinetic_energy": "S 92%"}, {"frequency_cm-1": 301, "symmetry": "Ag", "relative_intensity": null, "raman_active": true, "kinetic_energy": "S 100%"}, {"frequency_cm-1": 337, "symmetry": "Bu (⊥ b)", "relative_intensity": 5, "raman_active": false, "kinetic_energy": "S 91%", "motion": "stretches Cu–S"}]}, "ground_state": {"method": "r²SCAN", "program": "dft", "energy_above_hull_meV_per_atom": 0, "magnetic_order": "ferromagnetic", "kind_of_order_is_decided_in_this_method": false}, "notes_on_the_results": {"notes": ["The Born charges, as means over directions and each element's atoms, are 2.92 for Ba, 0.54 for Cu, 4.00 for U and −2.18 for S. A line's dipole needn't follow from the mean Born charges, since their principal values run from 0.25 to 0.87 for Cu, from 2.04 to 5.60 for U and from −3.27 to −1.34 for S.", "The first run for the vibrations ended in a higher state of the electrons than the relaxed crystal's, as did one or more of those for the Born charges. All were repeated from electrons that have the relaxed crystal's energy, and the first runs count only in this record's times.", "HSE06's response is for a state of the electrons 1.0 meV per atom above that of its single point, whose electronic permittivity may differ.", "The remaining notes are on the crystal's structure and ground state.", "The magnetic order is undecided, since the lowest states are too close to rank with confidence.", "The magnetic order is in doubt, since the runs that ranked the orders may have filled the orbitals differently."]}, "run_times": {"this_property": ["r²SCAN finite-difference Γ-point phonons with their ground state (10 atoms, 189 k-points, spin-polarised): 14 min on 16 vCPUs (AMD EPYC).", "r²SCAN finite-difference Γ-point phonons with their ground state, after 2 single points that found their start (10 atoms, 189 k-points, spin-polarised): 14 min on 16 vCPUs (Intel Xeon).", "r²SCAN single point with Berry-phase polarisation, 20 runs (10 atoms, 9×9×9 k-mesh, spin-polarised): 3.6 to 13 min each on 16 vCPUs (AMD EPYC), summing to 2.6 h.", "r²SCAN single point with Berry-phase polarisation (10 atoms, 9×9×9 k-mesh, spin-polarised): 23 min on 32 vCPUs (AMD EPYC).", "r²SCAN series of single points with Berry-phase polarisation, all started from the first one's electrons, 4 runs (10 atoms, 9×9×9 k-mesh, spin-polarised): from 18 min (4 cells) to 29 min (7 cells) on 16 vCPUs (Intel Xeon), summing to 1.7 h.", "HSE06 single point (10 atoms, 36 k-points, spin-polarised): 7.2 min on 16 vCPUs (AMD EPYC).", "HSE06 DFPT permittivity and Born charges with their ground state (10 atoms, 36 k-points, 128-point k-mesh for the field's response in a reduced basis, 240-point k-mesh for the sum of the electric susceptibility, 18-point k-mesh for the exact exchange in that response, spin-polarised): 80 min on 32 vCPUs (Intel Xeon).", "Together these used 133 vCPU-hours."]}}